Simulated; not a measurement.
{"title": "A matched pair for the selective deposition of HfO₂: Hf(MeCp)₂Me(OMe), with no inhibitor, on Cu(111) and on hydroxylated Si₃N₄", "precursor": "Hf(MeCp)₂Me(OMe) [methoxo(methyl)bis(methylcyclopentadienyl)hafnium]", "series": ["Selective deposition: each precursor, with no inhibitor, on two surfaces. The first is bare Cu(111), and the second is β-Si₃N₄(0001) with 6.0 OH and 6.0 NH per nm²", "Selective deposition: Hf(MeCp)₂Me(OMe) [methoxo(methyl)bis(methylcyclopentadienyl)hafnium], with no inhibitor, on two surfaces. The first is bare Cu(111), and the second is each member in turn"], "method": "Plane-wave PAW DFT, on periodic slabs. Learned potentials quenched any glass and proposed the poses and paths, and r²SCAN+rVV10 refined the lowest, so it gives the structures, bond lengths and charges. The other functionals' energies are single points on those structures, with hybrids only where the slab has a gap. A lower pose or path may exist, and only a few sorts of first reaction were searched.", "known_errors": "Such calculations failed our test of whether they predict a measured selectivity. A kinetic rule, which we fixed beforehand, turned their energies into a call of growth on one surface, on the other, or with no selectivity. It was right for 22 of 50 published cases (44%), where always saying “no selectivity” is right for 25. Of the 25 selective cases it got 6 and had 3 backwards, and it called 9 of the other 25 selective. Where all the functionals agreed it was right for 19 of 38. On 24 further cases it got 11, as does that same guess. This tests the slabs, the energies and that rule together, and says nothing of any one energy's accuracy. The simpler comparisons of rates that are given here weren't tested themselves, and neither they nor the methods' agreement should be read as a forecast of whether or where a film grows. Each surface is one small, ideal patch, which is taken to stay as it is. A rate is that of the most reactive site that was found, however scarce, so a face with few such sites can seem as reactive as one with many. Steps, grain boundaries, dirt, later reactions, the precursor's decomposition in the gas and the growth of nuclei are left out, so a ratio of first steps' rates isn't a film's selectivity. This method's transition states missed our check against measurements: r²SCAN+rVV10 put 18 of 19, mostly of small molecules on silicon and metals, lower against the gas than experiments do, and was off by 0.38 eV on average (76% of their mean size, or 3.7 decades in a rate at 250 °C), and rev-vdW-DF2 by 0.30 eV (59%). A second check judged r²SCAN+rVV10's mean errors by pass marks that we fixed beforehand. Its measurements are mostly of small molecules, and its desorptions mostly of weakly bound ones, near 200 K. The 55 free-energy barriers to desorption from metals were 22% off, mostly too high, which passes, but is no better than guessing one value for all (rev-vdW-DF2 was 30% off, mostly too low, and misses). Without Au and Ag r²SCAN+rVV10's error is 32%, which would miss. The 31 on bare oxides and graphite were 18% off, which passes (rev-vdW-DF2 was 29% off, and misses). The 20 prefactors of desorption were 1.5 decades off, mostly too high, which only just passes, but is no better than guessing one value for all. The 16 free-energy barriers to a first reaction on metals were 26% off, mostly too low, which misses (rev-vdW-DF2 was 26% off, mostly too low, and misses). The 14 free-energy barriers to a layer's decomposition on metals were 51% off, mostly too high, which misses, and is no better than guessing one value for all (rev-vdW-DF2 was 50% off, and misses). The worst was four times too high, in a perfect layer that left its fragments no free site, and 3 more layers gave no value. The 10 chances that a precursor reacts at a collision were 4.2 decades off, too high in 8, which misses, and is no better than guessing one value for all (rev-vdW-DF2 was 4.0 decades off, too high in 8, and misses). About half of those references are our estimates from the dose that saturates a face, whereas the calculation is for its best site. The 12 chances that H₂ or CH₄ reacts at a collision with a metal were 1.6 decades off, too high in 12, which passes (rev-vdW-DF2 was 1.0 decades off, too high in 10, and passes). The 43 full layers' densities were 27% off, which misses. On metals the outcome was right for 42 of 43 molecules that react on heating, and 18 of 27 that leave whole, which misses. Another 5 of its slowest cases hadn't ended. No rate was checked for a precursor of Mo, Ru or Hf, on a native oxide, or for any precursor on a layer. The hydroxylated Si₃N₄ slab isn't in its lowest form. The values here count from the slab as it was prepared, unless they say otherwise.", "definitions": "Energies are electronic ones, in eV, with no zero-point term. A binding energy, a top and a reaction energy count from the surface and the molecule apart, and are negative where they lie lower. A reaction's top is its highest saddle, or what stands in for one, and its products may lie higher still. Its barrier is that top above the whole molecule's bound state, as it's given. No barrier was searched between that state and the gas or a path's start, so the desorption barrier is taken as the binding's size. A reaction's values are those of the site where its path was followed, and its product may lie lower at another. A table of the fastest reaction's rates takes each method's own fastest at each temperature. A star marks what is bound to the surface, and ·H a molecule or ligand that has taken up a hydrogen.", "rates": {"about": "Rates are by transition-state theory, from each named method's energies on r²SCAN+rVV10's structures, with a value for each temperature. The spread is the range of the methods' logarithms. rev-vdW-DF2 and optB88-vdW are close kin, so their agreement shows little. Gases are ideal, with their translation, rigid rotation, symmetry number and spin. Calculated vibrations are r²SCAN+rVV10's harmonic ones, of the whole molecule and of the surface's light atoms that it engages. A small imaginary one counts as real, and any under 50 cm⁻¹ is raised to that. Estimated vibrations come from a rule of ours, which turns a gas's rigid motions into soft vibrations and is fitted to calculated ones, so their prefactors are only typical ones. On 919 calculated states, most of them outside that fit, it misses the free energy's thermal part by 12% on average (about 13-fold in a rate at 280 °C), and by far more with bulky ligands, so it's shifted to match a like calculated state where there is one. Every site is taken to cover 0.2 nm², to match the calculated one, to ignore its neighbours and to trap each molecule that strikes it while it's empty. Desorption follows from that by detailed balance. “At once” marks a constant over kT/h, about 10¹³ s⁻¹, where this theory fails and no spread is given. A reaction's rate is how fast an unreacted site is converted for good, if that were its only reaction. A product can fall back until its by-product leaves, or until a further step uses it up, which is assumed to take a second. Only the time that a site spends unreacted is counted, so a rate can exceed that step's. An H atom that splits off an arriving molecule on a metal is assumed not to return. The rate includes the wait for a molecule, so it can't exceed the collisions, and methods that all reach that limit may still differ on the barrier. Tunnelling, other conformers and a weakly bound molecule's free gliding are left out, so the spread isn't the whole error. These are single steps on an ideal face, and not rates of growth.", "celsius": [150, 250, 350], "pressures_Pa": {"precursor": 10}}, "surfaces": {"Cu(111)": {"is": "bare Cu(111)", "work_function_eV": {"r²SCAN+rVV10": 4.94}}, "hydroxylated Si₃N₄": {"is": "β-Si₃N₄(0001) with 6.0 OH and 6.0 NH per nm²", "note": "The crystal's own narrow channels run straight through the slab, to its held back. Its lowest empty level lies at its back.", "slab's_band_edges_from_the_vacuum_eV": {"r²SCAN+rVV10": {"highest_filled": -6.61, "lowest_empty": -1.92}, "HSE06-D3(BJ)": {"highest_filled": -7.25, "lowest_empty": -2.17}}}}, "precursor_on_the_clean_surfaces": {"Cu(111)": {"cell": "1.48 nm², 108 atoms before the gas, 3×3 k-points and 540 eV", "whole_molecule": {"held_by": "no bond or hydrogen bond, going by distances", "shortest_distances_Å": {"its H to the face's Cu": 1.98}, "bader_charge_of_the_bound_molecule_e": 0.03, "binding_energy_eV": {"r²SCAN+rVV10": -1.19, "rev-vdW-DF2": -0.87, "optB88-vdW": -1.08, "spread": "0.32 eV (27%)"}, "vibrations": "calculated", "desorption": {"log10_prefactor_per_second_at_250_C": 18.1, "log10_rate_constant_per_second": {"r²SCAN+rVV10": [4.6, 7.2, 9.0], "rev-vdW-DF2": [8.3, 10.2, 11.5], "optB88-vdW": [5.9, 8.3, 9.8], "spread": [3.7, 3.0, 2.5]}}}, "fastest_reaction_by_r²SCAN+rVV10_at_250_C": {"equation": "Hf(MeCp)₂Me(OMe) → C₁₄H₁₉HfO* + H*, by C–H scission", "doubts": ["Some of these results are doubtful; see the notes after them."], "sort": "scission of one of its C–H bonds", "lengths_at_its_top_Å": {"C–H, parting": 1.7}, "bader_charge_of_the_gas's_atoms_at_its_end_e": -0.62, "barrier_eV": {"r²SCAN+rVV10": 1.13, "rev-vdW-DF2": 1.34, "optB88-vdW": 1.42, "spread": "0.29 eV (26%)"}, "reaction_energy_eV": {"r²SCAN+rVV10": -1.23, "rev-vdW-DF2": -0.53, "optB88-vdW": -0.6, "spread": "0.70 eV (57%)"}, "vibrations": "calculated", "log10_prefactor_per_second_at_250_C": 10.9, "notes_on_the_results": {"doubts": ["By r²SCAN+rVV10 at 250 °C its H could return within a second, so its rate holds only if that H is carried off.", "Its reaction energy is that of a lower form of the product, to which no way was calculated."]}}, "log10_rate_of_the_fastest_reaction_per_site_per_second": {"r²SCAN+rVV10": [-1.3, -1.9, -2.1], "rev-vdW-DF2": [-7.6, -6.8, -6.2], "optB88-vdW": [-6.1, -5.6, -5.2], "spread": [6.3, 4.9, 4.1]}, "other_reactions": [{"equation": "Hf(MeCp)₂Me(OMe) → Hf(MeCp)₂(OMe)* + Me*", "doubts": ["Some of these results are doubtful; see the notes after them."], "r²SCAN+rVV10": {"reaction_energy_eV": -1.2}, "notes_on_the_results": {"doubts": ["Its top is a constrained structure, and no saddle.", "At 250 °C its product mostly falls back."]}}]}, "hydroxylated Si₃N₄": {"cell": "1.50 nm², 150 atoms before the gas, 1×1 k-points and 540 eV", "whole_molecule": {"held_by": "1 hydrogen bond between its O and the face's H", "shortest_distances_Å": {"its O to the face's H": 1.55}, "its_most_stretched_bond": "Hf–O, by 4%", "bader_charge_of_the_bound_molecule_e": 0.07, "binding_energy_eV": {"r²SCAN+rVV10": -1.11, "rev-vdW-DF2": -0.97, "optB88-vdW": -1.27, "HSE06-D3(BJ)": -1.18, "ωB97M-V": -1.19, "spread": "0.30 eV (27%)"}, "vibrations": "calculated", "desorption": {"log10_prefactor_per_second_at_250_C": 19.7, "log10_rate_constant_per_second": {"r²SCAN+rVV10": [7.6, 9.9, 11.5], "rev-vdW-DF2": [9.3, 11.3, 12.6], "optB88-vdW": [5.7, 8.4, 10.2], "HSE06-D3(BJ)": [6.8, 9.3, 10.9], "ωB97M-V": [6.6, 9.1, 10.8], "spread": [3.6, 2.9, 2.4]}}}, "fastest_reaction_by_r²SCAN+rVV10_at_250_C": {"equation": "O–H* + Hf(MeCp)₂Me(OMe) → O–Hf(MeCp)₂(OMe)* + CH₄", "doubts": ["Some of these results are doubtful; see the notes after them."], "sort": "exchange of its Me with the face's O–H", "lengths_at_its_top_Å": {"O–H, parting": 1.29, "Hf–C, parting": 2.41, "H–C, forming": 1.34, "Hf–O, forming": 3.33}, "barrier_eV": {"r²SCAN+rVV10": 0.9, "rev-vdW-DF2": 0.82, "optB88-vdW": 0.88, "HSE06-D3(BJ)": 0.92, "ωB97M-V": 1.06, "spread": "0.24 eV (27%)"}, "reaction_energy_with_the_by_product_in_the_gas_eV": {"r²SCAN+rVV10": -2.36, "rev-vdW-DF2": -2.17, "optB88-vdW": -2.51, "HSE06-D3(BJ)": -2.44, "ωB97M-V": -2.49, "spread": "0.34 eV (14%)"}, "the_same_with_the_product_settled_to_a_lower_form_which_the_rates_do_not_use_eV": {"r²SCAN+rVV10": -2.47, "rev-vdW-DF2": -2.24, "optB88-vdW": -2.6, "HSE06-D3(BJ)": -2.51, "ωB97M-V": -2.62, "spread": "0.38 eV (15%)"}, "desorption_barrier_of_the_by_product_eV": {"r²SCAN+rVV10": 0.18, "rev-vdW-DF2": 0.17, "optB88-vdW": 0.25, "HSE06-D3(BJ)": 0.2, "ωB97M-V": 0.19, "spread": "0.08 eV (44%)"}, "vibrations": "calculated and estimated", "log10_prefactor_per_second_at_250_C": 14.2, "notes_on_the_results": {"doubts": ["Another proposed path, which might be lower, came to nothing in DFT."]}}, "log10_rate_of_the_fastest_reaction_per_site_per_second": {"r²SCAN+rVV10": [0.9, 0.4, 0.1], "rev-vdW-DF2": [0.2, -0.2, -0.4], "optB88-vdW": [3.0, 2.1, 1.5], "HSE06-D3(BJ)": [1.5, 0.8, 0.5], "ωB97M-V": [0.0, -0.3, -0.5], "spread": [3.0, 2.4, 2.0]}, "other_reactions": [{"equation": "O–H* + Hf(MeCp)₂Me(OMe) → O–Hf(MeCp)₂Me* + MeOH", "r²SCAN+rVV10": {"reaction_energy_with_the_by_product_in_the_gas_eV": -0.45, "the_same_with_the_product_settled_to_a_lower_form_which_the_rates_do_not_use_eV": -0.57}}]}}, "comparison": {"about": "These are calculated steps on ideal slabs, and no forecast of whether or where a film grows, even where the methods agree. A rule that we built on such steps called 22 of 50 published cases of selective deposition rightly (44%), where always saying “no selectivity” gets 25. What follows comes from the same states as the rates above. The precursor's uptake is how often an empty site gains it for at least a second. Where the bound molecule stays that long, every collision is assumed to count, less any that a calculated saddle before that state turns back. Otherwise it's the collisions times the chance of its likeliest reaction that leaves its central atom there. It has a range where a product can fall back or carry that atom off, or where the whole molecule, if it ignored its neighbours, would fill most sites but leaves within a second, as the further step that uses that state up takes a second or no time. Where r²SCAN+rVV10 has a by-product leave within that second, its calculated exit is the further step, and gives no range.", "log10_of_the_precursor's_uptake_on_Cu(111)_over_that_on_hydroxylated Si₃N₄": {"r²SCAN+rVV10": ["-2.0 to 3.1", "-2.3 to 2.8", "-2.2 to 2.1"], "rev-vdW-DF2": ["-7.8 to 0.5", "-6.7 to 0.0", "-5.8 to -0.2"], "optB88-vdW": ["-9.1 to -0.9", "-7.7 to -1.1", "-6.8 to -1.2"], "spread": [7.1, 5.4, 4.6]}, "at_250_C": "By r²SCAN+rVV10, on Cu(111) the precursor is taken up by reacting (Hf(MeCp)₂Me(OMe) → C₁₄H₁₉HfO* + H*, by C–H scission), at about 10^-2 s⁻¹, or at very roughly 10^3 s⁻¹ if the product of another path (Hf(MeCp)₂Me(OMe) → Hf(MeCp)₂(OMe)* + Me*), which can fall back, is used up at once. On Cu(111) that holds only if the H that it loses doesn't return. On hydroxylated Si₃N₄ the precursor is taken up by reacting (O–H* + Hf(MeCp)₂Me(OMe) → O–Hf(MeCp)₂(OMe)* + CH₄), at about 10^0 s⁻¹. On hydroxylated Si₃N₄ that reaction may have an easier way than the one that is given, so the rate may be too low. Its calculated uptake is left undecided between the two by r²SCAN+rVV10 and rev-vdW-DF2, but at least tenfold faster on hydroxylated Si₃N₄ by optB88-vdW."}, "run_times": {"about": "Measured hours of all the calculations that this pair draws on, most of which other records share. A card is a GPU.", "programs": ["dft", "dft", "PET-MAD-S 1.6.0", "dft-python", "simple-dftd3 1.7"], "r²SCAN+rVV10": {"core_hours": 1804.17}, "rev-vdW-DF2": {"core_hours": 74.24}, "optB88-vdW": {"core_hours": 61.81}, "HSE06-D3(BJ)": {"core_hours": 16.76, "card_hours": 0.01}, "ωB97M-V": {"core_hours": 60.0, "card_hours": 0.01}, "searches, and other runs": {"core_hours": 539.36, "card_hours": 0.16}}}